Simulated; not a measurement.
{"formula": "CuBSe2", "space_group": "I-42d", "property": "point defect", "of": {"defect": "B vacancy"}, "method": {"name": "r²SCAN supercell at one k-point, searched from several starting structures in PBEsol, corrected for its size, and set against HSE06's band edges", "program": "VASP 6.6.1, with our DFT code for the band edges and the permittivity, and pydefect 0.10.1 for the correction", "known_error": "This sort of defect wasn't checked systematically, but donors' levels deeper than 0.1 eV were 0.4 eV from measured ones on average, and anion vacancies' 0.6 eV; formation energies were 0.5 eV off for Schottky and Frenkel pairs, nearly all in halides, and a like calculation of neutral oxygen vacancies was 0.8 eV off."}, "notes": ["At a charge of −1 or above, the vacancy's holes can bond the anions around it in many ways. So further starting structures brought those anions together, or moved one towards the empty site. The most promising new structures, if any, were also relaxed in r²SCAN, and count where it finds them clearly lower. A still lower one isn't ruled out.", "The remaining notes are on the crystal's structure and ground state.", "r²SCAN puts Cu's and Ag's filled d levels too high, so such a compound's gap is typically 0.6 to 1.1 eV too narrow, and can close."], "caution": "Some of these results are doubtful; see the notes after them.", "structure": {"cell": {"a": 5.287, "c": 9.67}, "sites": [["Cu", "4a", 0, 0, 0], ["B", "4b", 0, 0, 0.5], ["Se", "8d", 0.2963, 0.25, 0.125]], "relaxed_in": "r²SCAN", "starting_structure": "a calculated one from the Materials Project"}, "values": {"host_band_gap_eV": 2.39, "stable_charges": null, "transition_levels": [{"charges": "0/-1", "above_valence_band_eV": null, "below_conduction_band_eV": null}, {"charges": "-1/-2", "above_valence_band_eV": null, "below_conduction_band_eV": null}, {"charges": "-2/-3", "above_valence_band_eV": null, "below_conduction_band_eV": null}], "formation_energy_with_fermi_level_at_valence_band_top_eV": {"0": null, "-1": null, "-2": null, "-3": 3.55}, "formation_energy_with_fermi_level_in_mid_gap_eV": null, "growth_for_these_energies": {"favours_the_defect": "most", "chemical_potentials_from_elements_at_0_K_eV": {"B": -0.37}, "in_equilibrium_with": ["the phases into which the crystal would decompose, in its place", "solid BSe from our own calculations", "solid BSe₂ from the Materials Project"]}, "opposite_growth": {"chemical_potentials_from_elements_at_0_K_eV": {"B": -0.16}, "in_equilibrium_with": ["the phases into which the crystal would decompose, in its place", "solid BSe from our own calculations", "solid B₇Se₃ from our own calculations"], "adds_to_formation_energy_eV": 0.2}, "unpaired_electrons": {"-1": 0, "-2": 1, "-3": 0}}, "ground_state": {"method": "r²SCAN", "program": "our DFT code", "energy_above_hull_meV_per_atom": 42, "magnetic_order": "none"}, "notes_on_the_results": {"notes": ["Charges from +3 to −3 were calculated, in a supercell of 48 atoms whose images lie 9.7 Å apart. There, at one mean-value k-point, away from Γ, VASP relaxed 37 defect structures with PBEsol, and then, with r²SCAN, the best at each charge that the defect held. A relaxation stops, often at its first step in the second functional, once it is predicted to gain under 4 meV more in the first or 8 meV in the second, and that gain is counted. One that runs out of steps may have up to 50 meV left. The size correction (after Kumagai and Oba) uses a static permittivity of 9.9.", "Aligned by the mean electrostatic potential, HSE06's valence-band top lies 0.58 eV below r²SCAN's, and its conduction-band bottom 0.10 eV above r²SCAN's, whose gap is 1.72 eV with the supercell's settings. Unless it is said below, a deep level stays put while those edges move, so its depth changes by that edge's shift.", "The level (0/−1) isn't settled, and came out shallow: a hydrogen-like model with a calculated band mass of 0.47 free-electron masses binds it by roughly 0.065 eV.", "At a charge of −3, its 4 nearest Se (at first 2.09 Å away) move by under 0.05 Å on average. At a charge of −2, with one unpaired electron and 56% of the atoms' spin on three Se and four Cu, its 4 nearest Se (at first 2.09 Å away) move about 0.05 Å outwards. At a charge of −1, its 4 nearest Se (at first 2.09 Å away) move about 0.05 Å outwards.", "These energies put the crystal 42 meV per atom above its competing phases of other formulas, so it is taken as level with them, which narrows the chemical potentials' range or fixes them.", "The following capture's numbers are only for information, and aren't settled, since the energy of one of its two charges isn't. At a charge of −1 the defect can capture an electron from the conduction-band bottom, which frees 1.37 eV. The atoms then move, by 0.9 amu^½ Å in mass-weighted distance, and give 0.07 eV to phonons, so the emission peaks at 1.30 eV. Of that relaxation, 0.03 eV is the correction for the cell's size, mostly for the ions' polarisation beyond it. The motion and its forces are only those within the cell. They relax too little within the cell for the phonons' energy to be told from noise, but by a classical estimate the band is 0.14 eV wide at half its height at 300 K. As it came, that energy is 46 meV, for a Huang–Rhys factor of 1.5, which is only for information. The two states' parabolas cross 6.2 eV up, which is the classical barrier to capture without light. Any error in HSE06's gap passes into these energies. With so little relaxation the barrier can't be told from noise either. In our tests in GaN, this method's emission peaks were 0.15 to 0.9 eV too low.", "This method gives each carrier all of its band edge's move from r²SCAN to HSE06, or none of it, though a carrier may really take a part. Carriers that several atoms near the defect share are given none, which may leave the calculated state too low at a charge of +1, −1 and −2. Carriers in a wide orbital are given all of it, which raises the calculated state by 1.7 eV at a charge of +1, and may be too much. So the energy at a charge of +1, −1 or −2 turns on that, and isn't settled. That leaves the list of stable charges, the formation energy in mid-gap and the levels (0/−1), (−1/−2) and (−2/−3) unsettled.", "These numbers aren't settled, and are only for information. The charges that came out stable are 0, −1, −2 and −3. With the Fermi level at the valence-band top, the formation energy came out at 1.91 eV at a charge of +1, 0.94 eV at 0, 1.00 eV at −1 and 2.03 eV at −2. Counted from the valence-band top, the runs put the level (0/−1) at 0.07 eV, the level (−1/−2) at 1.03 eV and the level (−2/−3) at 1.52 eV. In mid-gap the formation energy came out at −0.36 eV.", "With the Fermi level less than 1.21 eV below the conduction-band bottom its energy is below zero, so it would form until it had pushed the Fermi level back.", "The size correction reaches 2.2 eV, so the energy at a charge of −3 is less sure."]}, "run_times": {"this_property": ["Our DFT code, r²SCAN single point (8 atoms, 75 k-points): 4 s on 4 vCPUs (AMD EPYC).", "Our DFT code, HSE06 single point with band energies (8 atoms, 75 k-points, bands at 2 k-points): 17 s on 16 vCPUs (AMD EPYC).", "Our DFT code, r²SCAN single point with band energies (8 atoms, 147 k-points, bands at 4 k-points): 13 s on 4 vCPUs (AMD EPYC).", "Our DFT code, r²SCAN DFPT Γ-point phonons, permittivity and Born charges with their ground state (8 atoms, 5×5×5 k-mesh, further k-points of its own for the field's response): 31 s on 16 vCPUs (Intel Xeon).", "pydefect, finite-size charge corrections, 39 runs: 1 to 3 s each on 4 vCPUs, summing to 79 s.", "Its runs, timed or not, include those on the perfect crystal, and any on an element, but not those behind its hull of competing phases."]}}